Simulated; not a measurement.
{"formula": "ScFe2", "space_group": "P6_3/mmc", "property": "phonon-limited electrical resistivity", "method": {"name": "An attempt at harmonic phonons and their coupling to each spin's electrons by linear response in PBEsol, without spin–orbit coupling, and then at the Boltzmann equation with the spins held as they came out, whose result our own script scales to the converged plasma energies", "program": "dft"}, "notes": ["Magnons and disorder of the spins are left out. They add to the resistivity and mix the two spins' currents, the more so the nearer the ordering temperature is, which isn't calculated here.", "These numbers are for spins that are held in order, which can itself make directions differ. If the real crystal orders only below 300 K, or not at all, then at 300 K its current isn't polarised, and any disordered moments may scatter more than the phonons do.", "It's in PBEsol since we don't run r²SCAN's linear response on magnets.", "The remaining notes are on the crystal's structure and ground state.", "r²SCAN puts the magnetic metals Cr, Fe and Co too low in energy beside many of their compounds, so one that has been made can seem unstable, most of all where that element is among its competing phases.", "r²SCAN can give a metal moments that are too large, or that the real one lacks, and can choose the wrong order."], "caution": "Some of these results are doubtful; see the notes after them.", "structure": {"cell": {"a": 4.989, "c": 8.134}, "sites": [["Sc", "4f", "1/3", "2/3", 0.0631], ["Fe", "2a", 0, 0, 0], ["Fe", "6h", 0.8331, 0.6662, 0.25]], "relaxed_in": "r²SCAN", "starting_structure": "a calculated one from the Materials Project"}, "values": {"resistivity_300K_microohm_cm": null}, "measured": ["The measured Curie temperature is 545 K, by magnetometry (Sankar and Wallace, AIP Conference Proceedings, 1976)."], "ground_state": {"method": "r²SCAN", "program": "dft", "energy_above_hull_meV_per_atom": 18, "magnetic_order": "ferrimagnetic"}, "notes_on_the_results": {"notes": ["No value is given. PBEsol loses or turns 43% of its moments, so the response would be of another state than the ground state's. Either state may be the real one.", "The run's numbers follow all the same. They may be far off.", "The DFT code relaxed the crystal again in PBEsol, starting from the ground state's magnetic order, where its volume is 9.1% smaller. The moments within its atoms' spheres are 45% below the ground state's, and its net moment is 2.36 μB per formula unit, against the ground state's 3.43. Linear response gave its harmonic phonons and their coupling to each spin's electrons, on a mesh that stands for a supercell 14 Å wide.", "With the spins held as they came out, the Boltzmann equation gives a perfect crystal 54.0 μΩ cm from phonons at 300 K, as the inverse of its mean conductivity. It is 54.7 in the plane of a and b, and 52.7 along c. The mean free path, weighted by the current, is 4.98 nm.", "Carriers, in PBEsol: those of the majority spin have a plasma energy of 1.59 eV and 0.75 states per eV per atom, with λ = 0.59 and λ_tr = 0.55. Those of the minority have a plasma energy of 2.00 eV and 0.25 states per eV per atom, with λ = 0.26 and λ_tr = 0.26. λ_tr counts each collision by how much it turns the current.", "By Ziman's formula, each spin's conductivity goes as its plasma energy squared over λ_tr. If only phonons scatter, and no collision flips a spin, the current's spin polarisation is then −54%.", "By Drude's formula, the resistivity is scaled from the plasma energies on the Fermi surface's mesh to the converged ones. On half as many points along each axis of that mesh, it differs by up to 10%. For a spin that carries much of the current, the density of states on the mesh for the Fermi surface is 8% below the converged one, so λ is probably about as much too low. The phonons' own mesh wasn't refined. At q = (0.5, 0, 0) and q = (0.5, 0, 0.5) in the reciprocal axes of the cell that is given, where a distortion would double the primitive cell, the phonons are merely interpolated, so an instability there could be missed.", "The remaining notes are on the crystal's structure and ground state.", "The crystal lies 18 meV per atom above another structure of this formula, a measured one (COD 1523284) in space group Fd-3m."], "on_the_method": {"known_error": "It leaves out magnons and disorder of the spins, and in our tests it gave 0.24 to 0.79 times the measured resistivities of seven magnets that are ordered at 300 K, and Fe's current a polarisation of 21%, against 77% measured in a film (arXiv:2412.20531). Those runs had passed the checks that this one failed."}}, "run_times": {"this_property": ["PBEsol single point, 2 runs (12 atoms, spin-polarised): 12 s (75 k-points) and 38 s (700 k-points) on 4 vCPUs (Intel Xeon).", "PBEsol relaxation (12 atoms, 320 k-points, spin-polarised, 6 steps): 17 s on 16 vCPUs (Intel Xeon).", "PBEsol DFPT electron–phonon coupling with its ground state and Boltzmann resistivity (12 atoms, 144 k-points, 18-point q-mesh, 3,888-point fine k- and q-mesh, spin-polarised): 50 min on 60 vCPUs (Intel Xeon).", "Together these used 50 vCPU-hours."]}}